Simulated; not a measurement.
{"formula": "Ba0.9Ca0.1WO4", "space_group": "I4_1/a", "property": "random alloy", "of": {"alloy": "Ba1-xCaxWO4", "x": 0.1}, "method": {"name": "r²SCAN on a special quasirandom cell of 120 atoms, at 0 K and without the entropy of mixing; the gap is HSE06's without spin–orbit coupling, self-consistent on one k-point, plus what a dense mesh adds in the end members, and with degenerate band edges averaged", "program": "The DFT code, and icet 4.0 for the arrangement"}, "notes": ["In our tests two codes' mixing energies differed by up to 1.3 meV per atom, which here would be 0.09 eV in the interaction parameter.", "The cell holds only 2 Ca atoms, so it is a rough stand-in for a random alloy.", "The distances are means over each shared site's 8 nearest atoms.", "The formation energy is relative to bcc Ba, fcc Ca, bcc W and O₂ molecules.", "Coordinates of k are in the reciprocal axes of the conventional cell."], "caution": "Some of these results are doubtful; see the notes after them.", "values": {"band_gap_eV": 6.24, "band_gap_with_spin_orbit_eV": null, "gap_type": null, "bowing_at_this_x_eV": null, "end_members_gaps_in_this_structure_eV": {"BaWO4": 6.34, "CaWO4": 5.71}, "mixing_energy_meV_per_atom": 8.0, "interaction_parameter_eV_per_shared_site": 0.535, "formation_energy_eV_per_atom": -2.867, "density_g_per_cm3": 6.32, "volume_Å3_per_atom": 16.44, "volume_above_vegards_law_percent": 0.1, "mean_nearest_neighbour_distances_Å": {"Ba–O": 2.76, "Ca–O": 2.57}}, "structure": {"origin_choice": 2, "cell": {"a": 5.605, "c": 12.558}, "sites": [[{"Ba": 0.9, "Ca": 0.1}, "4a", 0, 0.25, 0.125], ["W", "4b", 0, 0.25, 0.625], ["O", "16f", 0.1274, 0.0188, 0.7042]], "relaxed_in": "r²SCAN", "starting_structure": "one between the relaxed BaWO4 and CaWO4, both begun in the structure of BaWO4, which is a calculated one from the Materials Project"}, "ground_state": {"method": "r²SCAN", "program": "dft", "energy_above_hull_meV_per_atom": 8}, "notes_on_the_results": {"notes": ["The conduction bottom has only 49% of its weight at zone-boundary point k = (0, 0, 1), unlike an end member's, so the gap counts as neither direct nor indirect. It may be narrower in a larger cell.", "The gap with spin–orbit coupling has no value, since the conduction bottom's levels lie 0.05 eV apart in this cell, and the coupling moves them differently. Taken as it stands, the coupling's change of −0.05 eV would give 6.19 eV.", "The bowing has no value, since a band edge is unlike the end members'. Taken as they stand, the gaps would give 0.64 eV.", "That figure is of the gap from Γ to zone-boundary point k = (0, 0, 1), which is 6.34 eV in BaWO4 and 5.90 in CaWO4.", "The structure is the supercell's average, in BaWO4's symmetry, and the atoms lie up to 0.25 Å from its sites. A learned potential took the relaxation's first steps, and DFT finished it."], "on_the_method": {"known_error": "In our tests on 35 oxides of early transition metals to which it gave over 4 eV, HSE06's gap was always wider than the measured one, mostly an edge of absorption, by 1.0 eV on average."}}, "run_times": {"this_property": ["r²SCAN single point, 3 runs (12 atoms): from 7 s (32 k-points) to 8 s (45 k-points, spin-polarised) on 4 vCPUs (AMD EPYC), summing to 23 s.", "r²SCAN relaxation, 2 runs (12 atoms): 11 s (32 k-points, 5 steps) and 13 s (45 k-points, 7 steps) on 4 vCPUs (AMD EPYC).", "r²SCAN relaxation (12 atoms, 180 k-points, 2 steps): 6 s on 16 vCPUs (AMD EPYC).", "r²SCAN single point with band energies (12 atoms, 45 k-points, bands at 85 k-points): 4 s on 16 vCPUs (AMD EPYC).", "r²SCAN single point with band energies (12 atoms, 45 k-points, bands at 10 k-points): 8 s on 4 vCPUs (AMD EPYC).", "r²SCAN+SOC single point with band energies (12 atoms, 32 k-points, bands at 10 k-points): 6 s on 16 vCPUs (AMD EPYC).", "The learned potential PET-MAD, first guess at the structure, which DFT may not use (12 atoms): 16 s on 4 vCPUs (AMD EPYC).", "r²SCAN single point, 4 runs (12 atoms): from 11 s (80 k-points) to 24 s (60 k-points, spin-polarised) on 4 vCPUs (Intel Xeon), summing to 68 s.", "r²SCAN relaxation, 2 runs (12 atoms, 6 steps): 21 s (32 k-points) and 31 s (60 k-points) on 4 vCPUs (Intel Xeon).", "r²SCAN relaxation, 2 runs: 12 s (12 atoms, 245 k-points, 2 steps) and 3.1 min (120 atoms, 2×2×2 k-mesh, 4 steps) on 16 vCPUs (Intel Xeon).", "r²SCAN single point with band energies, 2 runs: 6 s (12 atoms, 60 k-points, bands at 123 k-points) and 3.1 min (120 atoms, 1 k-point, bands at 10 k-points) on 16 vCPUs (Intel Xeon).", "r²SCAN single point with band energies, 3 runs (12 atoms): from 9 s (10 k-points, bands at 6 k-points) to 18 s (60 k-points, bands at 19 k-points) on 4 vCPUs (Intel Xeon), summing to 37 s.", "The learned potential PET-MAD, relaxations of the shaken end members, with the choice of their supercell (120 atoms): 41 s on 4 vCPUs (Intel Xeon).", "HSE06 single point with band energies, 4 runs (12 atoms, bands at 6 k-points): from 10 s (10 k-points) to 23 s (32 k-points) on 16 vCPUs, summing to 65 s.", "icet and the learned potential PET-MAD, search for a special quasirandom structure, and its relaxation to start DFT from (120 atoms): 76 s on 4 vCPUs (AMD EPYC).", "r²SCAN+SOC single point with band energies, 2 runs (12 atoms, 10 k-points, bands at 6 k-points): 26 to 32 s each on 4 vCPUs (Intel Xeon).", "HSE06 single point with unfolded bands (120 atoms, 1 k-point, bands at 6 k-points): 2.1 h on 16 vCPUs (Intel Xeon).", "Together these used 36 vCPU-hours.", "Of these, the runs added for a random alloy's supercell (methods run: r²SCAN, a learned potential, HSE06, r²SCAN+SOC) used 36 vCPU-hours.", "A calculation may also rest on runs that weren't added for it.", "Its runs, timed or not, include those on its pure end members."]}}